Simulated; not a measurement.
{"formula": "Li3ReH6", "space_group": "Cmc2_1", "property": "spin–orbit splittings at the band edges", "method": {"name": "r²SCAN with spin–orbit coupling", "program": "dft", "known_error": "In our tests on 11 semiconductors with no atom heavier than tellurium, r²SCAN's split-off energies were typically 5% under the measured ones (in Carrier and Wei, arXiv:cond-mat/0403409), while its gaps are usually too narrow, and its spin splittings have had only one test against measurement (Sakano et al., arXiv:1205.3005)."}, "notes": ["The bands, and so the gap, were made self-consistent with spin–orbit coupling, with no atom moved.", "Coordinates of k are in the reciprocal axes of the conventional cell.", "The remaining notes are on the crystal's structure and ground state.", "The gap in r²SCAN is typically 20 to 30% too narrow, by our tests."], "structure": {"cell": {"a": 8.83, "b": 7.142, "c": 4.927}, "sites": [["Li", "4a", 0, 0.0337, 0], ["Li", "8b", 0.1783, 0.3432, 0.1084], ["Re", "4a", 0, 0.3298, 0.5817], ["H", "4a", 0, 0.1946, 0.2925], ["H", "4a", 0, 0.4407, 0.9182], ["H", "8b", 0.1108, 0.1666, 0.7394], ["H", "8b", 0.1889, 0.3856, 0.5369]], "relaxed_in": "r²SCAN", "starting_structure": "a calculated one from the Alexandria database"}, "values": {"r²SCAN_gap_without_the_coupling_eV": 1.82, "r²SCAN_gap_with_the_coupling_eV": 1.76, "valence_top_at": "near k = (0.5, 0.44, 0)", "conduction_bottom_at": "near k = (0.08, 0, 0)", "valence_spin_splitting_meV": 13, "valence_spin_splitting_coefficient_α_eV_Å": 0.13, "conduction_spin_splitting_meV": 47, "conduction_spin_splitting_coefficient_α_eV_Å": 0.41}, "ground_state": {"method": "r²SCAN", "program": "dft", "energy_above_hull_meV_per_atom": 27, "magnetic_order": "none"}, "notes_on_the_results": {"notes": ["Without the coupling, neither edge is a threefold level that lies clear of the other bands, so no split-off energy is given.", "Spins at the valence edge: the band's two branches lie 13 meV apart. The edge lies 0.049 Å⁻¹ from the zone-boundary point k = (0.5, 0.5, 0), where time reversal makes them meet, and 3.7 meV higher than the band there. Near that point they part by 2αk, with a linear coefficient α of 0.13 eV Å roughly along [0 1 0], under 0.05 roughly along [1 0 0], and next to nothing at right angles to both. The spins point towards the point or away from it, in a radial pattern, one way where k lies roughly along [1 0 0] and the other way where it lies across that. Their component along any one axis makes up at most 87% of their squared length, with each direction of k weighted by its splitting squared. Rashba's pattern makes up 1% of the spins' squared length, with the same weights.", "Spins at the conduction edge: the band's two branches lie 47 meV apart. The edge lies 0.059 Å⁻¹ from Γ, where time reversal makes them meet, and 13 meV lower than the band there. Near Γ they part by 2αk, with a linear coefficient α of 0.41 eV Å along [1 0 0], 0.14 along [0 1 0], and next to nothing at right angles to both. The spins mix Rashba's pattern with Dresselhaus's. Their component along any one axis makes up at most 89% of their squared length, with each direction of k weighted by its splitting squared. Rashba's pattern makes up 19% of the spins' squared length, with the same weights."]}, "run_times": {"this_property": ["r²SCAN+SOC single point with band energies (20 atoms, 75 k-points, with a search for the band edges over many further k-points): 14 s on 16 vCPUs (AMD EPYC)."]}}